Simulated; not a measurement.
{"property": "XPS core-level shifts at a defect", "host": "zinc-blende CdTe", "formula": "CdTe", "space_group": "F-43m", "defect": "Y on a site of Cd", "symbol": "Y_Cd(+1)", "charge": 1, "series": ["Core-level shifts of the host's atoms around a guest on a site of Cd in zinc-blende CdTe"], "method": "Every value is calculated by DFT, and not measured, in the plane-wave PAW program VASP 6.6.1. The cell has 216 sites, on a lattice from r²SCAN in our DFT code, with one mean-value k-point, a cutoff of 320 eV and the PAW files Cd, Te_GW and Y_sv. The start is the lowest state of this charge in an earlier search of many sites, shapes and spins, in r²SCAN and HSE06. Its relaxation is in the meta-GGA r²SCAN, as a closed shell. That state's bonds, charges and core levels are used to choose at most three atoms, within 5.5 Å of the defect. On that structure, r²SCAN, the screened hybrid HSE06 and the GGA PBEsol give each one's binding energy as the difference of two total energies (ΔSCF), without and with a whole core hole. Its electron leaves the cell, the valence electrons relax, and the atoms and the other core electrons are held. The hole has no spin, and there is no spin–orbit coupling. Such an energy holds a constant of the PAW file, so only its shift is given, from a reference in the same supercell. Our own code aligns each cell with the perfect one by its far atoms' core levels, and takes out the potential of a charged defect's images, as Kumagai and Oba's point charges (Phys. Rev. B 89, 195205) in the crystal's calculated static permittivity. Bader charges are from critic2, with the smooth valence density summed in the whole density's basins, so they can differ from all-electron ones. The warm-ups start from neutral atoms' density, which in a charged cell draws a harmless warning from VASP's mixer (BRMIX).", "definitions": "A positive shift is to a higher binding energy. It's that between two peaks of one sample, with one Fermi level, in the limit of few defects. A defect that moves the Fermi level also moves all the peaks together, which isn't counted. A charged defect's own potential is counted, with no screening by free carriers or by a nearby defect of the other sign. The initial-state part is from the Kohn–Sham core level in the ground state, and the screening part is the rest, which is negative where the electrons screen the hole better than at the reference. The final state is the one that an SCF with a closed shell reached, and there are no satellites, widths or intensities. Few atoms lie beside a dilute defect, so a shift doesn't show that its peak could be seen. A small v is a vacancy.", "lab_check": "This method missed its lab check, whose mark was a mean miss of 25%. On 36 shifts of a host's atom with one or two known bonds changed, r²SCAN's mean miss was 0.63 eV, or 56% of the measured shifts' mean size (59% in HSE06 and 52% in PBEsol). Of the 34 that were measured at 0.3 eV or more, it gave 33 the right sign and 1 almost no shift, but it gave the smaller shift of Si–H in silicon the wrong sign. All are lines of O, C, Si, Ge or As, so no metal's line was checked, and none was measured at a lone defect in a bulk crystal. They are of the same bond at a surface, at an interface or in a film, where its strain, screening and charge differ. Our shift was too large in 13 of the 14 where our defect was charged (mostly O–H), and too small in 15 of the 22 where it was neutral. On 6 shifts between two forms of a guest, mostly in heavily doped or implanted samples, r²SCAN's mean miss was 2.55 eV (89%), with every sign right. Most of that miss is from two shifts in SiO₂ between forms of opposite charge, which it made about 2.5 times too large.", "known_error": "In our tests in r²SCAN, a cell about twice as large moved 35 shifts at 16 charged defects by a mean 0.02 eV (1.5% of their mean size) and at most 0.08, and 12 shifts at 6 neutral ones by a mean 0.04 eV (6%) and at most 0.15, at a deep defect in silicon. A cutoff of 600 eV with harder PAW files for the light elements moved 20 shifts by a mean 0.01 eV (0.7%). Like atoms' core levels in the perfect cells differ by up to 0.04 eV, and mostly by under 0.01, so a shift of under 0.1 eV means little. Searching 47 defects again, with three times the random moves, found a state that was over 0.1 eV lower at 5 of their 154 stable charges (3%), all in oxides.", "notes": ["Y's own line isn't given, as this defect is the reference for Y's other forms in this crystal."], "lines": [{"line": "Te 3d", "atom": "Te4", "which": "the Te whose bonds the defect changes most, or one of several such, which is on or near a site of its own, 3.0 Å from the nearest part of the defect", "neighbours_in_r²SCAN": "3 Cd at 2.89 Å and 1 Y at 2.95 Å", "Bader_charge_in_r²SCAN_e": -0.84, "against": "the line of Te in the perfect crystal", "shift_eV": {"r²SCAN": 0.34, "HSE06": 0.35, "PBEsol": 0.29}, "agreement_between_methods": "The three methods agree on the sign. They span 0.06 eV, or 18% of their mean size.", "parts_in_r²SCAN_eV": {"initial_state": 0.22, "screening": 0.12}, "alignment_and_images_included_in_r²SCAN_eV": 0.2, "reference_sites_in_r²SCAN": [{"neighbours": "4 Cd at 2.84 Å", "Bader_charge_e": -0.6}]}, {"line": "Cd 3d", "atom": "Cd6", "which": "of the Cd at and around the defect, the one with the largest initial-state shift, which is on or near a site of its own, 4.7 Å from the nearest part of the defect", "neighbours_in_r²SCAN": "4 Te at 2.82 to 2.89 Å", "Bader_charge_in_r²SCAN_e": 0.6, "against": "the line of Cd in the perfect crystal", "shift_eV": {"r²SCAN": 0.3, "HSE06": 0.31, "PBEsol": 0.28}, "agreement_between_methods": "The three methods agree on the sign. They span 0.03 eV, or 10% of their mean size.", "parts_in_r²SCAN_eV": {"initial_state": 0.3, "screening": 0.0}, "alignment_and_images_included_in_r²SCAN_eV": 0.19, "reference_sites_in_r²SCAN": [{"neighbours": "4 Te at 2.84 Å", "Bader_charge_e": 0.6}]}], "structure_in_r²SCAN": {"shape": "One Y lies on a 4-fold site of Cd, with 4 Te at 2.95 Å.", "largest_force_eV_per_Å": 0.03, "triplet_above_the_closed_shell_at_this_structure_and_k_point_eV": 1.68, "nearest_and_most_shifted_atoms": {"columns": "atom, x, y and z (Å from the defect's middle), Bader charge (e), and initial-state shift (eV; Cd 3d and Te 3d) from its own site in the perfect crystal, or for one of the defect's own atoms from its reference", "rows": ["Y1 0.000 0.000 0.000 +1.81 –", "Te2 -1.706 -1.699 1.701 -0.84 +0.23", "Te3 1.700 -1.703 -1.706 -0.84 +0.23", "Te4 -1.703 1.704 -1.702 -0.84 +0.22", "Te5 1.701 1.709 1.704 -0.84 +0.23", "Cd6 0.030 -3.330 3.334 +0.60 +0.30", "Cd7 3.332 -3.333 0.034 +0.60 +0.30", "Cd8 3.334 -0.031 3.335 +0.60 +0.30", "Cd9 3.332 3.338 -0.034 +0.60 +0.30", "Cd10 3.334 0.036 -3.337 +0.60 +0.30", "Cd11 -3.338 -0.030 -3.333 +0.60 +0.30", "Cd12 -3.338 0.038 3.334 +0.60 +0.30", "Cd13 -0.038 -3.336 -3.336 +0.60 +0.30", "Cd14 -3.338 3.337 0.032 +0.60 +0.30", "Cd15 -3.340 -3.336 -0.036 +0.60 +0.30", "Cd16 -0.038 3.339 3.338 +0.60 +0.30"]}, "primitive_cell_Å": ["3.2787 -3.2787 0.0000", "-3.2787 0.0000 -3.2787", "3.2787 3.2787 0.0000"], "supercell_matrix": [[-3, -6, -3], [-3, 0, 3], [-3, 0, -3]], "nearest_image_Å": 19.7}, "run_times": ["r²SCAN relaxation in VASP, with core levels and a triplet's single point (216 atoms): 2,185 s on 16 vCPUs (Intel Xeon).", "r²SCAN relaxation of the perfect cell in VASP, with core levels (216 atoms): 1,719 s on 16 vCPUs (AMD EPYC).", "r²SCAN single point in VASP, and its Bader charges in critic2, 2 runs (216 atoms): 1,648 to 2,111 s each on 16 vCPUs (AMD EPYC, Intel Xeon).", "r²SCAN single points without a core hole and with each, in VASP, from a semilocal warm-up, 3 runs (216 atoms): 1,744 to 5,835 s each on 16 vCPUs (AMD EPYC, Intel Xeon).", "HSE06 single point without a core hole, in VASP, from a semilocal warm-up, 2 runs (216 atoms): 5,432 to 7,502 s each on 16 vCPUs (AMD EPYC, Intel Xeon).", "HSE06 single point with a core hole, in VASP, from a semilocal warm-up, 4 runs (216 atoms): 4,794 to 8,454 s each on 16 vCPUs (AMD EPYC).", "PBEsol single points without a core hole and with each, in VASP, from a semilocal warm-up, 3 runs (216 atoms): 1,318 to 2,132 s each on 16 vCPUs (AMD EPYC, Intel Xeon).", "PBEsol single point without a core hole, in VASP, from a semilocal warm-up (216 atoms): 646 s on 16 vCPUs (Intel Xeon)."]}